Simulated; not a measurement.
{"formula": "LaRu4Sb12", "space_group": "Im-3", "property": "the elastic constants, and the bulk, shear and Young's moduli, in HSE06", "method": {"name": "small strains in HSE06, starting from the crystal as relaxed in HSE06", "program": "dft", "run_in": "HSE06", "as_run": ["The DFT code strained the relaxed crystal in HSE06. Its stresses are corrected for a coarse k-mesh by runs of r²SCAN. r²SCAN has next to no gap there, so a second coarse mesh checks that correction."], "in_general": "The crystal is relaxed in HSE06, with D3 dispersion if its ground state is in HSE06+D3 or has layers, chains or molecules, and strained slightly along each independent direction, in its magnetic order. Each cell's atoms are relaxed on a coarse k-mesh, and r²SCAN's change of stress on a fine one corrects for that, except in magnetic, correlated or nearly gapless insulators. The moduli are Hill's means at 0 K. The DFT code relaxes the crystal and each strained cell's atoms, and gives the stresses. Our own scripts combine them and fit the constants.", "caveats": ["Those differ slightly, which adds to the error of any difference between the runs, and can by itself fail a check."]}, "values": {"bulk_modulus_in_HSE06_in_GPa": 111, "shear_modulus_in_HSE06_in_GPa": 59, "Young's_modulus_in_HSE06_in_GPa": 150}, "structure": {"cell": {"a": 9.271}, "sites": [["La", "2a", 0, 0, 0], ["Ru", "8c", 0.25, 0.25, 0.25], ["Sb", "24g", 0, 0.1583, 0.3418]], "relaxed_in": "HSE06", "starting_structure": "a calculated one from the Materials Project"}, "notes_on_the_results": {"notes": ["The DFT code strained the relaxed crystal in HSE06. Its stresses are corrected for a coarse k-mesh by runs of r²SCAN. r²SCAN has next to no gap there, so a second coarse mesh checks that correction.", "Elastic constants in GPa (atoms relaxed under strains of about 2%): C₁₁ = 222, C₁₂ = 55.8, C₄₄ = 46.5.", "A polycrystal, by Hill's mean: bulk modulus 111 GPa, shear modulus 58.8 GPa, Young's modulus 150 GPa, Poisson's ratio 0.28.", "With 27 k-points on the coarse mesh in place of 8, the bulk and shear moduli are 111 and 58.3 GPa, and single strains' stiffnesses move by up to 2%.", "Held at HSE06's lattice and not its own, and with its atoms relaxed, r²SCAN gives a bulk modulus of 115 GPa and a shear modulus of 58.6 GPa."], "on_the_method": {"caveats": ["With 27 k-points on the coarse mesh in place of 8, the bulk and shear moduli are 111 and 58.3 GPa, and single strains' stiffnesses move by up to 2%."]}}, "run_times": {"this_calculation": ["r²SCAN relaxation in a fixed cell for the elastic constants, 3 runs (17 atoms, 7×7×7 k-mesh): from 24 s (3 steps) to 2.7 min (5 steps) on 16 vCPUs (AMD EPYC), summing to 5.1 min.", "HSE06 relaxation in a fixed cell for the elastic constants, 2 runs (17 atoms, 2×2×2 k-mesh, 3 steps): 3.3 to 4.9 min each on 16 vCPUs (AMD EPYC).", "r²SCAN single point for the elastic constants, 4 runs (17 atoms): from 7 s (2×2×2 k-mesh) to 10 s (3×3×3 k-mesh) on 4 vCPUs (Intel Xeon), summing to 33 s.", "r²SCAN single point for the elastic constants, 2 runs (17 atoms, 7×7×7 k-mesh): 29 to 49 s each on 16 vCPUs.", "HSE06 single point for the elastic constants, 2 runs (17 atoms, 3×3×3 k-mesh): 2.1 to 4.0 min each on 16 vCPUs (AMD EPYC).", "Together these used 5.5 vCPU-hours."]}}